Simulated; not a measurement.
{"formula": "C8H8Ag2N6O7S", "space_group": "Cc", "property": "refractive index and optical absorption", "method": {"name": "r²SCAN+rVV10 by independent particles, moved to HSE06's gap, without excitons, local fields, phonons or spin–orbit coupling", "program": "dft", "known_error": "In our tests on 54 crystals with direct gaps over 1.2 eV, it missed the refractive index measured below the gap by 3% on average, while Abbe numbers were about a quarter too high, and absorption near the edge was often only half the measured."}, "notes": ["Local fields would lower the index and the absorption most for light polarised perpendicular to its layers. In our tests on four layered semiconductors, that index less the one within the layers was 0.2 to 0.6 too high, so a large birefringence may be half the real one, and a small one many times too small or of the wrong sign.", "The onsets share the error of HSE06's gap. In our tests on 80 compounds of Cu or Ag, HSE06 missed the measured gap by 0.35 eV on average, and was usually too narrow.", "Coordinates of k are in the reciprocal axes of the conventional cell.", "The remaining notes are on the crystal's structure and ground state.", "r²SCAN+rVV10 puts Cu's and Ag's filled d levels too high, so such a compound's gap is typically 0.6 to 1.1 eV too narrow, and can close."], "values": {"refractive_index_at_long_wavelengths": 1.85, "electronic_permittivity": 3.44, "refractive_index_at_589_nm": 1.93, "refractive_index_at_589_nm_by_polarisation": {"at 6° from a": 1.8, "nearly perpendicular to the ab plane": 1.96, "along b": 2.01}, "birefringence_at_long_wavelengths": 0.176, "birefringence_at_589_nm": 0.21, "abbe_number": 14, "onset_of_direct_absorption_at_1_per_μm_eV": 3.22, "onset_above_band_gap_eV": 0.01, "onset_of_direct_absorption_at_10_per_μm_eV": 3.35, "direct_absorption_at_589_nm_per_μm": 0, "efficiency_of_an_ideal_solar_cell_0.5_μm_thick_by_direct_absorption_percent": 2.7}, "structure": {"cell": {"a": 8.488, "b": 22.544, "c": 7.637, "beta": 105.38}, "sites": [["Ag", "4a", 0, 0.0062, 0], ["Ag", "4a", 0.0455, 0.3281, 0.6696], ["C", "4a", 0.1945, 0.1048, 0.6722], ["C", "4a", 0.2502, 0.3059, 0.3722], ["C", "4a", 0.3051, 0.137, 0.805], ["C", "4a", 0.3102, 0.2352, 0.5929], ["C", "4a", 0.3001, 0.0188, 0.817], ["C", "4a", 0.3412, 0.2759, 0.2746], ["C", "4a", 0.4011, 0.2042, 0.495], ["C", "4a", 0.4062, 0.0515, 0.952], ["O", "4a", 0.0527, 0.1731, 0.2805], ["O", "4a", 0.0926, 0.4322, 0.1321], ["O", "4a", 0.1433, 0.1129, 0.1071], ["O", "4a", 0.1807, 0.5012, 0.3341], ["O", "4a", 0.254, 0.3634, 0.92], ["O", "4a", 0.3529, 0.4419, 0.2573], ["O", "4a", 0.4492, 0.4155, 0.7259], ["N", "4a", 0.0498, 0.1245, 0.204], ["N", "4a", 0.1949, 0.0456, 0.6775], ["N", "4a", 0.2069, 0.4589, 0.2411], ["N", "4a", 0.2335, 0.2855, 0.5301], ["N", "4a", 0.4148, 0.2246, 0.3364], ["N", "4a", 0.4105, 0.1105, 0.9445], ["H", "4a", -0.011, 0.47, 0.5668], ["H", "4a", 0.1052, 0.1266, 0.5631], ["H", "4a", 0.1887, 0.3471, 0.3222], ["H", "4a", 0.212, 0.3934, 0.9873], ["H", "4a", 0.3255, 0.3842, 0.8582], ["H", "4a", 0.3006, 0.0293, 0.319], ["H", "4a", 0.3538, 0.2932, 0.1466], ["H", "4a", 0.463, 0.1629, 0.5442], ["S", "4a", 0.3005, 0.2152, 0.8129]], "relaxed_in": "r²SCAN+rVV10", "starting_structure": "a measured one from the Crystallography Open Database"}, "ground_state": {"method": "r²SCAN+rVV10", "program": "dft", "energy_above_hull_meV_per_atom": 498, "magnetic_order": "none"}, "notes_on_the_results": {"notes": ["Every transition is moved up by 1.13 eV, which makes the least direct gap 3.22 eV, as in HSE06. That is also its band gap, to within 0.02 eV.", "The transition across r²SCAN+rVV10's least direct gap, at a point near k = (0.35, 1, −0.44), is weak: its Kane energy 2|p|²/m is 0.04 eV, as a mean over polarisations. No transition at that point up to 3.0 eV higher has a mean Kane energy of 1 eV.", "The polarisations' onsets lie close together: their spread, from where one reaches 1 per μm to where all do, is 0.02 eV.", "Up to 10 eV, the mean ε₂, smoothed by 0.1 eV, has peaks of 2.7 at 4.4 eV, 3.6 at 6.8 eV and 2.4 at 8.3 eV.", "The remaining notes are on the crystal's structure and ground state.", "Its volume ends 5% smaller than in the measured structure from which it began. The calculation leaves out thermal and zero-point expansion."]}, "run_times": {"this_property": ["HSE06 single point with band energies (64 atoms, 15 k-points, bands at 9 k-points): 94 s on 32 vCPUs (AMD EPYC).", "r²SCAN+rVV10 single point with independent-particle optics (64 atoms, 32 k-points, 320 bands, k·p interpolation between the k-points): 84 s on 16 vCPUs (AMD EPYC).", "r²SCAN+rVV10 single point with independent-particle optics (64 atoms, 32 k-points, 1 k-point for the optics, 85 empty bands): 78 s on 16 vCPUs (AMD EPYC).", "Together these used 93 vCPU-minutes."]}}